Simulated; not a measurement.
{"formula": "Rb3AlCl6", "space_group": "P2_1/c", "property": "Bader charges", "method": {"name": "r²SCAN+rVV10, with Bader's analysis of the density", "program": "our DFT code", "known_error": "In our tests on over 100 crystals, our DFT code's and VASP's mean charges of an element differed by 0.01 e in the median, and by about 0.3 e at most, in perchlorates, where our DFT code's match a calculation with all the electrons."}, "notes": ["A Bader charge is not an oxidation state: in a salt it's usually smaller, and in an alloy it also counts how the atoms share the space.", "Our own script averages the atoms' charges, and gives any maximum of the density on a bond between two like atoms of a non-metal or metalloid to those atoms.", "The remaining notes are on the crystal's structure and ground state.", "The gap of a halide in r²SCAN+rVV10 is typically 25 to 35% too narrow, by our tests."], "values": {"mean_charges_e": {"Rb": 0.87, "Al": 2.48, "Cl": -0.85}, "mean_basin_volumes_Å3": {"Rb": 28.2, "Al": 4.2, "Cl": 34.0}}, "structure": {"cell": {"a": 7.296, "b": 7.681, "c": 12.832, "beta": 124.59}, "sites": [["Rb", "2a", 0, 0, 0], ["Rb", "4e", 0.2742, 0.0666, 0.7529], ["Al", "2d", 0.5, 0, 0.5], ["Cl", "4e", 0.2045, 0.0214, 0.2881], ["Cl", "4e", 0.2752, 0.662, 0.0401], ["Cl", "4e", 0.3869, 0.2408, 0.0452]], "relaxed_in": "r²SCAN+rVV10", "starting_structure": "a calculated one from the Alexandria database"}, "ground_state": {"method": "r²SCAN+rVV10", "program": "our DFT code", "energy_above_hull_meV_per_atom": 26, "magnetic_order": "none"}, "run_times": {"this_property": ["Our DFT code, r²SCAN+rVV10 single point with Bader charges (20 atoms, 72 k-points): 24 s on 16 vCPUs (Intel Xeon)."]}}